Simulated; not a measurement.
{"formula": "Sn2O(CN2)", "space_group": "Pccn", "property": "point defect", "of": {"defect": "Mn on Sn's site"}, "method": {"name": "r²SCAN supercell at one k-point, searched from several starting structures in PBEsol, corrected for its size, and set against HSE06's band edges", "program": "VASP 6.6.1, with our DFT code for the band edges and the permittivity, and pydefect 0.10.1 for the correction", "known_error": "Twenty-nine levels of Ti to Cu, nearly all in tetrahedral semiconductors, were 0.2 eV from measured ones on average, but both in gaps of over 3.5 eV were 0.8 too high; formation energies were 0.5 eV off for Schottky and Frenkel pairs, nearly all in halides, and a like calculation of neutral oxygen vacancies was 0.8 eV off."}, "notes": ["Charges from +3 to −1 were calculated, in a supercell of 96 atoms whose images lie 11.1 Å apart. There, at one mean-value k-point, away from Γ, VASP relaxed 26 defect structures with PBEsol, and then, with r²SCAN, the best at each charge that the defect held. A relaxation stops, often at its first step in the second functional, once it is predicted to gain under 4 meV more in the first or 8 meV in the second, and that gain is counted. One that runs out of steps may have up to 50 meV left. The size correction (after Kumagai and Oba) uses a static permittivity of 12 to 69 by axis.", "Where Mn has a partly filled d or f shell, its levels are less sure, since r²SCAN misplaces such a shell.", "The remaining notes are on the crystal's structure and ground state.", "The gap in r²SCAN is typically 20 to 30% too narrow, by our tests."], "caution": "Some of these results are doubtful; see the notes after them.", "structure": {"cell": {"a": 5.46, "b": 13.506, "c": 5.561}, "sites": [["Sn", "8e", 0.0476, 0.1505, 0.4651], ["C", "4a", 0, 0, 0], ["O", "4c", 0.25, 0.25, 0.2504], ["N", "8e", 0.1231, 0.0665, 0.0874]], "relaxed_in": "r²SCAN", "starting_structure": "a calculated one from the Materials Cloud three-dimensional crystals database, as copied in the data set Massive Atomic Diversity"}, "values": {"host_band_gap_eV": 2.0, "stable_charges": [1, 0, -1], "transition_levels": [{"charges": "+1/0", "above_valence_band_eV": 0.22, "below_conduction_band_eV": 1.77}, {"charges": "0/-1", "above_valence_band_eV": 1.72, "below_conduction_band_eV": 0.28}], "formation_energy_with_fermi_level_at_valence_band_top_eV": {"+1": 0.64, "0": 0.86, "-1": 2.58}, "formation_energy_with_fermi_level_in_mid_gap_eV": 0.86, "growth_for_these_energies": {"chemical_potentials_from_elements_at_0_K_eV": {"Mn": -1.24, "Sn": 0.0}, "in_equilibrium_with": ["the phases into which the crystal would decompose, in its place", "elemental C", "elemental Sn", "solid MnCN₂ from our own calculations"]}, "unpaired_electrons": {"+1": 4, "0": 5, "-1": 4}, "capture_of_a_carrier": {"charge_before": -1, "captures": "hole", "zero_phonon_line_eV": 1.72, "relaxation_energy_eV": 0.97, "mean_phonon_energy_meV": 39, "huang_rhys_factor": null, "classical_barrier_to_nonradiative_capture_eV": 0.15, "emission_peak_if_radiative_eV": 0.75, "emission_width_at_300_K_eV": 0.57}}, "ground_state": {"method": "r²SCAN", "program": "our DFT code", "energy_above_hull_meV_per_atom": 78, "magnetic_order": "none"}, "notes_on_the_results": {"notes": ["Aligned by the mean electrostatic potential, HSE06's valence-band top lies 0.24 eV below r²SCAN's, and its conduction-band bottom 0.19 eV above r²SCAN's, whose gap is 1.56 eV with the supercell's settings. These values leave out spin–orbit coupling, which hardly changes the ground state's gap. Unless it is said below, a deep level stays put while those edges move, so its depth changes by that edge's shift.", "At a charge of +1, with four unpaired electrons and 96% of the atoms' spin on one Mn, it has 2 O at 1.85 to 1.90 Å and 2 N at 1.94 to 1.99 Å, where Sn had 2 O at 2.11 to 2.35 Å and 2 N at 2.23 to 2.42 Å, and lies 0.8 Å off the site. At a charge of 0, with five unpaired electrons and 96% of the atoms' spin on one Mn, it has 2 O at 2.03 to 2.08 Å and 2 N at 2.09 to 2.12 Å, where Sn had 2 O at 2.11 to 2.35 Å and 2 N at 2.23 to 2.42 Å, and lies 0.5 Å off the site. At a charge of −1, with four unpaired electrons and 88% of the atoms' spin on one Mn, it has 2 N at 1.98 to 2.06 Å and 2 O at 2.01 to 2.20 Å, where Sn had 2 O at 2.11 to 2.35 Å and 2 N at 2.23 to 2.42 Å, and lies 0.8 Å off the site, and one N atom has moved 0.9 Å off its site.", "By these energies the crystal can't form from N₂ and O₂ at 1000 K and 1 bar (−1.03 eV for N and −1.10 eV for O), so, of the growths that its competing phases allow, the one that needs the least of those gases is taken, whether or not it is the best. These energies put the crystal 73 meV per atom above its competing phases of other formulas, so it is taken as level with them, which narrows the chemical potentials' range or fixes them.", "At a charge of −1 the defect can capture a hole from the valence-band top, which frees 1.72 eV. The atoms then move, by 8.7 amu^½ Å in mass-weighted distance, and give 0.97 eV to phonons, so the emission peaks at 0.75 eV. Of that relaxation, 0.20 eV is the correction for the cell's size, mostly for the ions' polarisation beyond it. The motion and its forces are only those within the cell. By the forces that set off that motion, the phonons' mean energy is 39 meV, and so the Huang–Rhys factor is 25. That makes the band 0.45 eV wide at half its height in the cold, and 0.57 eV at 300 K. The two states' parabolas cross 0.15 eV up, which is the classical barrier to capture without light. Any error in HSE06's gap passes into these energies. Stiff modes rule the phonons' mean energy, and far softer ones the atoms' motion, so that Huang–Rhys factor can't be trusted. This isn't the light of a transition within Mn's own d or f shells, which wasn't calculated. In our tests in GaN, this method's emission peaks were 0.15 to 0.9 eV too low.", "With the Fermi level at the valence-band top, the formation energy is 3.79 eV at a charge of +3. By these runs that charge is never stable, and in a larger cell the defect may not keep it.", "Elemental Mn is taken as antiferromagnetic, body-centred cubic δ-Mn. That came out below α-Mn, the real form at room temperature, in the collinear magnetic orders that we calculated. No growth is in equilibrium with so unstable a crystal. Its own atoms' chemical potentials are on average 0.07 eV higher than those that are used, and one element's may be many times that, which would shift the formation energies, but not the levels.", "The level (+1/0) lies inside r²SCAN's own valence band, and would leave the gap if it moved with that edge to HSE06's. Only the nearest neighbours are listed, so longer bonds may be left out."]}, "run_times": {"this_property": ["Our DFT code, r²SCAN single point (24 atoms, 24 k-points): 17 s on 4 vCPUs (AMD EPYC).", "Our DFT code, HSE06 single point with band energies (24 atoms, 24 k-points, bands at 3 k-points): 3.6 min on 16 vCPUs (AMD EPYC).", "Our DFT code, r²SCAN single point with band energies (24 atoms, 64 k-points, bands at 4 k-points): 27 s on 4 vCPUs (AMD EPYC).", "Our DFT code, r²SCAN DFPT Γ-point phonons, permittivity and Born charges with their ground state (24 atoms, 40 k-points, further k-points of its own for the field's response): 1.8 min on 16 vCPUs (AMD EPYC).", "Our DFT code, r²SCAN DFPT Γ-point phonons with their ground state (24 atoms, 168 k-points): 3.5 min on 16 vCPUs (AMD EPYC).", "pydefect, finite-size charge corrections, 26 runs: 2 to 4 s each on 4 vCPUs, summing to 75 s.", "Its runs, timed or not, include those on the perfect crystal, and any on an element, but not those behind its hull of competing phases."]}}